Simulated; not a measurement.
{"formula": "Al2O3", "crystal": "Al2O3", "space_group": "R-3c", "property": "how much a point defect lowers the lattice thermal conductivity", "of": {"defect": "Fe between the atoms", "charge": 0, "unpaired_electrons": 2, "masses_amu": {"Fe": 55.8}, "1e20_per_cm3_as_percent_of_the_atoms": 0.085}, "series": ["Defects between the atoms in Al2O3, at a charge of 0, as scatterers of heat", "Fe between the atoms in Al2O3, at each charge, as a scatterer of heat", "Fe between the atoms in different crystals, at a charge of 0, as a scatterer of heat"], "method": {"programs": "VASP 6.6.1 for the forces, phono3py 4.13 for three-phonon scattering and the Boltzmann equation, FourPhonon 1.3 for four-phonon scattering, and our own scripts for the sum over the three lowest branches, isotope scattering (by Tamura's formula), relaxations, force constants and T-matrix", "steps": ["The defect's spin and starting structure were taken from a separate search of ours in VASP, among several structures. By that search's energies in r²SCAN, set against HSE06's band edges, this is its stable charge for Fermi levels from 6.53 to 7.65 eV above the valence-band top, in a gap of 8.11 eV.", "It was relaxed in r²SCAN in supercells of 80 and 160 sites, and from r²SCAN's structure in HSE06 and in PBEsol in 80, each at that method's own lattice constants, with its spin held. Its distances and stretching constants are given for the large supercell in r²SCAN, and for the small one in the other two. ", "In each of those, force constants were calculated for the guest and its first neighbours, and for any far-moved or spin-bearing atoms and their neighbours, by moves of ±0.02 Å, with symmetry used for equivalent atoms. In r²SCAN's small supercell that was done for the nearest 15 atoms, out to about the second neighbours, and every method takes the outer ones' part from there. HSE06 and PBEsol take the change from the small supercell to the large one from r²SCAN. Further out, to about 8 Å, the change in the force constants comes from the defect's strain and the pure crystal's third-order constants.", "Each phonon's rate of scattering is the T-matrix's, which holds to all orders for one defect in an endless crystal (after Mingo and others, 2010). It's averaged over the defect's orientations, multiplied by the concentration, and added to the phonon's other rates. A rate that is given for a frequency is a weighted mean over the phonons within about 12% of it, each scaled to it as the fourth power (or within about 20% and as the square, for the pure crystal's). So near a sharp resonance it can be far from the rate at that very frequency. Mass and bonds interfere, so their separate parts don't add up to the whole. A resonance here is a frequency at which one scattering channel's phase shift rises through an odd multiple of π/2, where that channel scatters as strongly as it can. It may be sharp or very broad, and is counted only if the shift goes on by at least 0.1π before it falls back. The shifts are found with the crystal's spectrum smoothed over about 0.2% of its highest frequency, so a resonance that needs a sharper feature of that spectrum, such as a flat band's edge, isn't counted. In 200 tests on coarser grids of frequencies and wavevectors, 96% gave the same result within 3%. In the others the lowest resonance moved by up to 60%, or was found on only one grid.", "The pure crystal was relaxed in each method, at 0 K and with no thermal expansion. HSE06's was relaxed in r²SCAN with the hybrid's change in the forces and stress added, as found in a supercell of 80 atoms.", "Its harmonic force constants come from moving each atom by ±0.02 Å, in r²SCAN in a supercell of 160 atoms. HSE06's and PBEsol's are those, plus the method's own difference from r²SCAN in 80 atoms. Each supercell has one k-point, away from Γ, and a cutoff of 420 eV. The dipoles' long-range part has VASP's Born charges in PBEsol, and the electronic permittivity in r²SCAN from our DFT code. It's multiplied by 1.01 in HSE06 and 0.92 in PBEsol, as fitted to their distant force constants.", "Its third- and fourth-order constants were fitted to the forces in small, randomly shaken supercells, in r²SCAN and in PBEsol. HSE06 has no fit of its own. It takes r²SCAN's, with the third order multiplied by 0.99, the ratio of the two methods' cubic forces in one shaken supercell.", "The conductivity is the lattice's alone, with three-phonon, four-phonon and natural isotope scattering, and is a mean over directions unless one is named. Relaxation times were summed over a mesh of 2,535 wavevectors, except in the three lowest branches, which our own script summed over 6,000 distinct ones that crowd towards Γ. There the three- and four-phonon rates are interpolated, with the three-phonon ones near Γ calculated on meshes two and four times as fine. For longer waves than were calculated, both are taken to fall as the square of the frequency. What the full solution of the Boltzmann equation adds to the relaxation times' result was taken from a mesh of 441 wavevectors, and the tunnelling between branches was added."], "known_error": "This method missed our pass mark against measurements at 300 K. For 11 impurities that give few free carriers, r²SCAN's added thermal resistivity is typically off by a factor of 1.6, either way, where the mark was 1.5. The worst three are off by 2.5 to 3, and the conductivity itself typically by 22%. Of 21 pairs of their samples that differ clearly, 15 are in the right order. A twelfth impurity gave no result. No oxide or interstitial is in that check. The change in the force constants is cut off beyond the nearest atoms, in every method alike. Against r²SCAN's own forces for a frozen sound wave, on ten dopants, that put the bonds' part of the scattering off by about 10% in the middle of the acoustic band, and by a typical factor of 1.5 (2.7 at worst) at the lowest frequencies tested, either way. Against published calculations of 12 defects, r²SCAN's added resistivity is within 40% for nine. For three shallow dopants it's about two to four times smaller than theirs, which we haven't explained."}, "results": {"r²SCAN": {"mean_conductivity_at_300_K_W_per_m_K": {"pure": 38.8, "1e17 per cm³": 38.8, "1e18 per cm³": 38.5, "1e19 per cm³": 36.2, "1e20 per cm³": 25.6, "1e21 per cm³": 11.1}, "defects_per_cm3_that_lower_it_by": {"a tenth": 1.6e+19, "half": 2.4e+20}, "with_1e20_defects_per_cm3": {"fall_at_300_K_percent": 34, "added_thermal_resistivity_at_300_K_m_K_per_kW": 13, "conductivity_at_300_K_with_part_of_the_scattering_W_per_m_K": {"the change of the bonds alone, as if the guest had no mass": 26.6}, "other_conductivities_W_per_m_K": {"across c, at 300 K": {"pure": 38.9, "with_defects": 25.4}, "along c, at 300 K": {"pure": 38.7, "with_defects": 26.0}, "at 200 K": {"pure": 76.0, "with_defects": 39.0}, "at 400 K": {"pure": 26.5, "with_defects": 19.7}, "at 600 K": {"pure": 16.7, "with_defects": 13.9}, "with boundaries that limit free paths to 20 nm, at 300 K": {"pure": 13.3, "with_defects": 10.3}, "with boundaries that limit free paths to 100 nm, at 300 K": {"pure": 22.5, "with_defects": 15.2}, "with boundaries that limit free paths to 1000 nm, at 300 K": {"pure": 32.2, "with_defects": 20.3}}, "below_which_half_of_the_heat_is_carried_by_relaxation_times_at_300_K": {"frequency_THz": {"pure": 5.1}, "free_path_nm": {"pure": 53}}, "mean_scattering_rates_of_phonons_at_300_K_per_ns": {"2 THz": {"by_the_defects": 5.3, "by_their_bonds_alone": 4.6, "in_the_pure_crystal": 33}, "3 THz": {"by_the_defects": 200, "by_their_bonds_alone": 32, "in_the_pure_crystal": 75}, "4 THz": {"by_the_defects": 250, "by_their_bonds_alone": 140, "in_the_pure_crystal": 130}, "6 THz": {"by_the_defects": 200, "by_their_bonds_alone": 220, "in_the_pure_crystal": 260}, "8 THz": {"by_the_defects": 170, "by_their_bonds_alone": 180, "in_the_pure_crystal": 360}, "12 THz": {"by_the_defects": 150, "by_their_bonds_alone": 150, "in_the_pure_crystal": 350}}}, "lowest_resonance": {"frequency_THz": 3.0}, "the_guest's_neighbours": [{"to": "2 Al", "distance_Å": 2.13, "stretching_constant_eV_per_Å2": 12.3}, {"to": "6 O", "distance_Å": 2.13, "stretching_constant_eV_per_Å2": 5.7}], "principal_stiffnesses_against_moving_that_atom_alone_eV_per_Å2": {"Fe": [8.9, 8.9, 25.2]}}, "HSE06": {"mean_conductivity_at_300_K_W_per_m_K": {"pure": 36.7, "1e17 per cm³": 36.6, "1e18 per cm³": 36.4, "1e19 per cm³": 34.4, "1e20 per cm³": 25.0, "1e21 per cm³": 11.2}, "defects_per_cm3_that_lower_it_by": {"a tenth": 1.8e+19, "half": 2.8e+20}, "with_1e20_defects_per_cm3": {"fall_at_300_K_percent": 32, "added_thermal_resistivity_at_300_K_m_K_per_kW": 13, "conductivity_at_300_K_with_part_of_the_scattering_W_per_m_K": {"the change of the bonds alone, as if the guest had no mass": 26.0}, "other_conductivities_W_per_m_K": {"across c, at 300 K": {"pure": 36.7, "with_defects": 24.8}, "along c, at 300 K": {"pure": 36.6, "with_defects": 25.3}, "at 200 K": {"pure": 71.3, "with_defects": 38.4}, "at 400 K": {"pure": 25.2, "with_defects": 19.1}, "at 600 K": {"pure": 15.9, "with_defects": 13.4}, "with boundaries that limit free paths to 20 nm, at 300 K": {"pure": 12.9, "with_defects": 10.2}, "with boundaries that limit free paths to 100 nm, at 300 K": {"pure": 21.5, "with_defects": 14.9}, "with boundaries that limit free paths to 1000 nm, at 300 K": {"pure": 30.5, "with_defects": 19.9}}, "below_which_half_of_the_heat_is_carried_by_relaxation_times_at_300_K": {"frequency_THz": {"pure": 5.1}, "free_path_nm": {"pure": 51}}, "mean_scattering_rates_of_phonons_at_300_K_per_ns": {"2 THz": {"by_the_defects": 4.7, "by_their_bonds_alone": 3.9, "in_the_pure_crystal": 35}, "3 THz": {"by_the_defects": 170, "by_their_bonds_alone": 26, "in_the_pure_crystal": 80}, "4 THz": {"by_the_defects": 300, "by_their_bonds_alone": 150, "in_the_pure_crystal": 140}, "6 THz": {"by_the_defects": 190, "by_their_bonds_alone": 200, "in_the_pure_crystal": 280}, "8 THz": {"by_the_defects": 160, "by_their_bonds_alone": 170, "in_the_pure_crystal": 380}, "12 THz": {"by_the_defects": 150, "by_their_bonds_alone": 160, "in_the_pure_crystal": 380}}}, "lowest_resonance": {"frequency_THz": 2.9}, "the_guest's_neighbours": [{"to": "6 O", "distance_Å": 2.12, "stretching_constant_eV_per_Å2": 6.3}, {"to": "2 Al", "distance_Å": 2.12, "stretching_constant_eV_per_Å2": 12.0}], "principal_stiffnesses_against_moving_that_atom_alone_eV_per_Å2": {"Fe": [10.3, 10.3, 25.3]}}, "PBEsol": {"mean_conductivity_at_300_K_W_per_m_K": {"pure": 35.9, "1e17 per cm³": 35.9, "1e18 per cm³": 35.6, "1e19 per cm³": 33.5, "1e20 per cm³": 23.9, "1e21 per cm³": 10.3}, "defects_per_cm3_that_lower_it_by": {"a tenth": 1.6e+19, "half": 2.5e+20}, "with_1e20_defects_per_cm3": {"fall_at_300_K_percent": 34, "added_thermal_resistivity_at_300_K_m_K_per_kW": 14, "conductivity_at_300_K_with_part_of_the_scattering_W_per_m_K": {"the change of the bonds alone, as if the guest had no mass": 24.6}, "other_conductivities_W_per_m_K": {"across c, at 300 K": {"pure": 36.1, "with_defects": 23.8}, "along c, at 300 K": {"pure": 35.5, "with_defects": 24.0}, "at 200 K": {"pure": 69.5, "with_defects": 36.0}, "at 400 K": {"pure": 24.7, "with_defects": 18.4}, "at 600 K": {"pure": 15.6, "with_defects": 12.9}, "with boundaries that limit free paths to 20 nm, at 300 K": {"pure": 12.7, "with_defects": 9.93}, "with boundaries that limit free paths to 100 nm, at 300 K": {"pure": 21.2, "with_defects": 14.4}, "with boundaries that limit free paths to 1000 nm, at 300 K": {"pure": 29.9, "with_defects": 19.1}}, "below_which_half_of_the_heat_is_carried_by_relaxation_times_at_300_K": {"frequency_THz": {"pure": 5.0}, "free_path_nm": {"pure": 49}}, "mean_scattering_rates_of_phonons_at_300_K_per_ns": {"2 THz": {"by_the_defects": 6.7, "by_their_bonds_alone": 5.8, "in_the_pure_crystal": 36}, "3 THz": {"by_the_defects": 300, "by_their_bonds_alone": 41, "in_the_pure_crystal": 81}, "4 THz": {"by_the_defects": 170, "by_their_bonds_alone": 150, "in_the_pure_crystal": 140}, "6 THz": {"by_the_defects": 200, "by_their_bonds_alone": 250, "in_the_pure_crystal": 280}, "8 THz": {"by_the_defects": 160, "by_their_bonds_alone": 180, "in_the_pure_crystal": 360}, "12 THz": {"by_the_defects": 160, "by_their_bonds_alone": 160, "in_the_pure_crystal": 380}}}, "lowest_resonance": {"frequency_THz": 2.9}, "the_guest's_neighbours": [{"to": "6 O", "distance_Å": 2.13, "stretching_constant_eV_per_Å2": 4.8}, {"to": "2 Al", "distance_Å": 2.13, "stretching_constant_eV_per_Å2": 12.0}], "principal_stiffnesses_against_moving_that_atom_alone_eV_per_Å2": {"Fe": [6.3, 6.3, 23.8]}}}, "agreement": "At 300 K, 1e20 of these defects per cm³ lower the mean conductivity by 34% in r²SCAN, 32% in HSE06 and 34% in PBEsol. So the methods agree closely on the added resistivity, whose largest value is 1.10 times the smallest. The lowest resonance is at 3.0 THz in r²SCAN, 2.9 THz in HSE06 and 2.9 THz in PBEsol.", "structure": {"host": {"cell_in_Å": {"r²SCAN": {"a": 4.754, "c": 12.98}, "HSE06": {"a": 4.751, "c": 12.973}, "PBEsol": {"a": 4.773, "c": 13.008}}, "sites_in_r²SCAN": [["Al", "12c", 0.0, 0.0, 0.1482], ["O", "18e", 0.3063, 0.0, 0.25]], "starting_structure": "a measured one from the Crystallography Open Database"}, "the_guest's_place_in_r²SCAN_as_fractions_of_the_cell": [0.0, 0.0, 0.0], "nearby_atoms_in_r²SCAN_in_Å_from_the_guest_with_x_along_a_and_y_in_the_plane_of_a_and_b": [["Fe", 0.0, 0.0, 0.0], ["O", 0.98, 1.5, 1.14], ["O", 1.8, -0.1, -1.14], ["O", -1.8, 0.1, 1.14], ["O", 0.81, -1.61, 1.14], ["O", -0.98, -1.5, -1.14], ["O", -0.81, 1.61, -1.14], ["Al", 0.0, 0.0, 2.13], ["Al", 0.0, 0.0, -2.13], ["Al", 2.4, 1.4, -0.24], ["Al", -0.01, 2.78, 0.24], ["Al", -2.41, 1.38, -0.24], ["Al", 2.41, -1.38, 0.24], ["Al", 0.01, -2.78, -0.24], ["Al", -2.4, -1.4, 0.24]]}, "notes": {"on all the methods": ["These values are for this defect alone, spread at random, with no clusters or precipitates. The higher concentrations may be far more than the crystal can dissolve.", "Scattering by the defect's spin, or by its hopping between equivalent distortions, is left out.", "Spin–orbit coupling is left out.", "In r²SCAN, the added resistivity at 1e20 per cm³ changes by 0.27% without the finest mesh of wavevectors, by relaxation times, and by under 0.1% if the second neighbours' own force constants come from the strain alone.", "One of the pure crystal's shear moduli can be found from its long waves in two ways, which elasticity requires to agree. As speeds of sound, they differ by 7% in r²SCAN, probably from errors in the supercell's most distant force constants. ", "The pure crystal's own force constants and scattering rates were calculated once beforehand, in 304 core-hours, which the runs below leave out."]}, "run_times": ["r²SCAN relaxation in VASP (81 atoms): 971 s on 16 vCPUs (AMD EPYC).", "r²SCAN force constants in VASP (81 atoms): 1,966 s on 16 vCPUs (AMD EPYC).", "the change in the force constants, and the supercell's stability, 4 runs: 1 to 2 s each on 4 vCPUs (AMD EPYC).", "r²SCAN relaxation in VASP (161 atoms): 670 s on 32 vCPUs (Intel Xeon).", "r²SCAN force constants in VASP, 3 runs (161 atoms): 997 to 2,843 s each on 32 vCPUs (AMD EPYC, Intel Xeon).", "the T-matrix, and the Boltzmann equation in phono3py, 3 runs: 176 to 318 s each on 16 vCPUs (AMD EPYC, Intel Xeon).", "the scattering's phase shifts, for any resonances, 3 runs: 60 to 83 s each on 16 vCPUs (AMD EPYC).", "HSE06 relaxation in VASP (81 atoms): 728 s on 16 vCPUs (AMD EPYC).", "HSE06 single point, with the orbitals' phases, in VASP (81 atoms): 571 s on 16 vCPUs (Intel Xeon).", "HSE06 force constants in VASP, 3 runs (81 atoms): 1,853 to 2,995 s each on 16 vCPUs (AMD EPYC).", "PBEsol relaxation in VASP (81 atoms): 157 s on 16 vCPUs (AMD EPYC).", "PBEsol force constants in VASP (81 atoms): 815 s on 16 vCPUs (Intel Xeon)."]}